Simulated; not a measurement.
{"fragment": "Pt(CH2)(CH3)2Cp", "formula": "PtC8H13", "abbreviations": {"Cp": "cyclopentadienyl, C5H5"}, "face": "PtSi(011)", "about": "Part of a network of reactions for the thermal atomic layer deposition of PtSi on itself. The slab was cut from the crystal at rev-vdW-DF2's lattice (a = 5.657, b = 3.626, c = 5.967 Å), and is 8.2 Å thick, with its lowest 50% of atoms held and Si outermost. In rev-vdW-DF2 it had the lowest surface energy of 37 endings of 9 low-index faces that aren't polar, each in its smallest cell, at chemical potentials midway between those of the film's equilibria with its two neighbouring solids. In rev-vdW-DF2's tests of this slab with Cl, CO and an adatom, a finer k-mesh than the energies' moved an energy of adsorption by up to 0.02 eV (1.4%), and more held layers by 0.11 eV (9.7%), where the percentages are of those energies' mean size.", "method": "Plane-wave PAW DFT. rev-vdW-DF2 made the structures and vibrations, from starts that learned potentials proposed, and r²SCAN+rVV10, optB88-vdW and RPBE are single points on those structures. optB88-vdW is close kin to rev-vdW-DF2, so their agreement shows little, and RPBE has no dispersion, so it binds large fragments too weakly. A star marks what is adsorbed. Each fragment is alone in its cell on a clean face, where a film that grows is crowded and rough. Energies are electronic, with no zero-point energy unless they say so. The slab is Pt48Si48, with its lowest 48 atoms held, in a cell of 1.58 nm² by 27.5 Å, with a dipole correction. Its k-mesh is 2×2 shifted for structures and 2×2 shifted for energies, which are extrapolated from a Gaussian smearing of 0.2 eV. Each energy had a search for lower electronic states. rev-vdW-DF2's also tested for a magnet, and the other methods have spin only where it found one. Free molecules and solids were relaxed in rev-vdW-DF2 too, in cells and meshes of their own, and each method has one cutoff for them and the slab. Atoms count as bonded within 1.22 times the sum of their covalent radii plus 0.1 Å, and hollows of different stacking aren't told apart. Wavenumbers are with the slab held still, so by the reduced mass the stretch of a bond to one of its atoms is too low, by up to about half where that atom is much the lighter.", "search": "The learned potential PET-MAD relaxed 64 starts, which were made by docking it at random sites. It then tried 32 changes to the lowest. Another learned potential relaxed 96 more starts. DFT relaxed 6 of the proposed structures. Its state came from none of those searches' starts, but from a second search or a saddle's descent.", "known_errors": ["Against 9 binding energies of H, O and small molecules on Ru, Rh and Ir, derived from measurements, the mean absolute error was 0.33 eV (29% of the mean size) in rev-vdW-DF2, 0.49 (43%) in r²SCAN+rVV10, 0.33 (29%) in optB88-vdW and 0.29 (25%) in RPBE. In rev-vdW-DF2, all of them were too strong. RPBE's error is mostly that of NH₃ and two alkanes, which it binds too weakly or not at all. In rev-vdW-DF2, 7 differences between them of over 0.2 eV (0.61 on average) were 25% off, and 100% had the right sign. So rev-vdW-DF2 missed our pass mark (0.2 eV and 25%, with differences under 50% off and 85% right in sign). Trends between faces are barely tested. No measured case had a halogen, a precursor or a large ligand, or was on Mo or a compound.", "In all 26 whole reactions that were checked against tabulated enthalpies (of metal halides, carbonyls and RuO₄), all four methods put the way from the gaseous precursor to the film too far uphill, by a mean 1.6 to 1.9 eV a molecule (47% to 57% of the mean size). Their spread doesn't show this error, and how it's shared among the steps is unknown.", "A random 75 early fragments were searched again, about three times as hard and from another seed. In rev-vdW-DF2 that found a state over 0.1 eV lower (3% of a mean formation energy) in 6 of them, by at most 0.8 eV. The larger ones among them had had about 50 to 65 starts on PET-MAD, where later ones have 112."], "first_starts_that_became_something_else_on_PET-MAD": {"Pt(CH2)(CH3)(Cp)* + CH3*": 12, "Pt(C2H5)(CH3)(Cp)*": 5, "Pt(CH2)(CH3)2* + (Cp)*": 5, "Pt(C2H5)(Cp)* + CH3*": 1, "others": 2}, "formation_energy_eV": {"reaction": "Pt(solid) + 8 CH4(g) → Pt(CH2)(CH3)2(Cp)* + 9.5 H2(g)", "rev-vdW-DF2": 6.96, "r²SCAN+rVV10": 7.36, "optB88-vdW": 6.81, "RPBE": 9.28, "range": "2.47 eV, 32% of their mean size (0.55 eV without RPBE)", "signs": "agree"}, "in_rev-vdW-DF2": {"bonded": "Pt to 1 Si; C to 1 Si (×3)", "bonds_to_the_slab_Å": {"Pt1–Si(s)": [2.48], "C2–Si(s)": [1.9], "C5–Si(s)": [1.96], "C15–Si(s)": [1.95]}, "own_bonds_Å": {"Pt1–C2": 2.12, "Pt1–C5": 2.46, "Pt1–C9": 2.04, "C13–C15": 1.49, "C15–C17": 1.51, "Pt1–C19": 2.38, "C17–C19": 1.4, "C13–C21": 1.36, "C19–C21": 1.47}, "bader_charge_e": -1.76, "bader_charges_e": {"Pt1": 0.12, "C2": -0.8, "C5": -0.68, "C9": -0.11, "C13": -0.04, "C15": -0.59, "C17": -0.07, "C19": -0.08, "C21": -0.03}, "work_function_eV": {"clean": 5.07, "with_it": 4.25}, "largest_move_of_a_slab_atom_Å": 0.14, "poses_and_their_eV_above_it_on_the_structures_mesh": [["Pt to 1 Si; C to 1 Si (×3)", 0.0], ["Pt to 1 Pt and 1 Si; C to 1 Si (×2)", 0.78], ["Pt to 2 Si; C to 1 Si (×2)", 0.85], ["Pt to 1 Si; C to 1 Si", 0.86], ["Pt to 1 Pt and 1 Si; C to 1 Si", 0.94], ["Pt to 1 Pt and 1 Si; C to 1 Si", 0.98]], "structure_Å": "Pt1 0.00 0.00 1.95; C2 -1.38 -1.61 1.82; H3 -0.94 -2.49 2.32; H4 -2.29 -1.32 2.38; C5 -1.70 1.75 1.68; H6 -1.43 2.80 1.88; H7 -1.58 1.20 2.64; H8 -2.77 1.65 1.44; C9 1.39 -1.44 2.36; H10 2.40 -1.04 2.22; H11 1.26 -2.32 1.71; H12 1.24 -1.74 3.41; C13 1.08 3.76 2.82; H14 0.78 4.80 2.85; C15 2.01 3.19 1.80; H16 3.04 3.58 1.95; C17 2.05 1.72 2.13; H18 2.81 1.06 1.73; C19 1.28 1.50 3.28; H20 1.44 0.69 3.99; C21 0.66 2.77 3.66; H22 -0.01 2.90 4.50; Si(s) -0.84 1.26 -0.01; Si(s) -1.88 -1.99 0.03; Si(s) 1.69 3.76 -0.04"}, "run_times": ["a search for a fragment's poses with the learned potential PET-MAD (118 atoms): 644 s on 16 vCPUs (AMD EPYC).", "relaxations with a learned potential, and not DFT (118 atoms): 28 s on one shared H100.", "rev-vdW-DF2 relaxation of a slab, 7 runs (96 to 118 atoms): 43 to 468 s each on 16 vCPUs (AMD EPYC).", "rev-vdW-DF2 single point on a slab, with a search for lower electronic states, 3 runs (96 to 118 atoms): 36 to 480 s each on 16 vCPUs (AMD EPYC, Intel Xeon).", "r²SCAN+rVV10 single point on a slab, with a search for lower electronic states, 2 runs (96 to 118 atoms): 139 to 162 s each on 16 vCPUs (AMD EPYC).", "optB88-vdW single point on a slab, with a search for lower electronic states, 2 runs (96 to 118 atoms): 39 to 43 s each on 16 vCPUs (AMD EPYC).", "RPBE single point on a slab, with a search for lower electronic states, 2 runs (96 to 118 atoms): 25 to 36 s each on 16 vCPUs (AMD EPYC).", "rev-vdW-DF2 force constants of an adsorbate by finite differences in the DFT code, 4 runs (118 atoms): 643 to 765 s each on 16 vCPUs (AMD EPYC)."]}